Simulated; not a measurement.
{"formula": "TiWMnFe", "space_group": "F-43m", "property": "plasma frequency and Fermi velocity", "method": {"name": "r²SCAN", "program": "The DFT code and BoltzTraP2 26.3.1", "known_error": "In our tests on 28 metals, its plasma frequencies missed the measured ones by 13% in the median and were mostly too high, most of all in the magnets Fe and FeSn, at 1.7 and 2.6 times the measured."}, "notes": ["BoltzTraP2 interpolated the bands from 189 irreducible k-points. The sums over the Fermi surface are at 300 K, without spin–orbit coupling, averaged over magnetic domains. The plasma frequency is Drude's, unscreened. All electrons are taken to have one mean free path λ, which isn't calculated. Correlations that make electrons heavier are left out.", "These are the figures of the magnetic order that is given, and can change much with that order.", "The remaining notes are on the crystal's structure and ground state.", "r²SCAN puts the magnetic metals Cr, Fe and Co too low in energy beside many of their compounds, so one that has been made can seem unstable, most of all where that element is among its competing phases.", "r²SCAN can give a metal moments that are too large, or that the real one lacks, and can choose the wrong order."], "structure": {"cell": {"a": 5.946}, "sites": [["Ti", "4a", 0, 0, 0], ["W", "4b", 0.5, 0.5, 0.5], ["Mn", "4c", 0.25, 0.25, 0.25], ["Fe", "4d", 0.75, 0.75, 0.75]], "relaxed_in": "r²SCAN", "starting_structure": "a calculated one from the Alexandria database"}, "values": {"plasma_frequency_eV": 3.62, "rms_fermi_velocity_1e5_m_per_s": 3.4, "resistivity_times_mean_free_path_1e-16_ohm_m2": 13.5}, "ground_state": {"method": "r²SCAN", "program": "dft", "energy_above_hull_meV_per_atom": 124, "magnetic_order": "antiferromagnetic"}, "notes_on_the_results": {"notes": ["On their own k-mesh, these sums have 0.57 states per eV and atom at the Fermi level."]}, "run_times": {"this_property": ["r²SCAN single point with band energies, 3 runs (8 atoms, 2,048 k-points, spin-polarised): from 36 s (bands at 84 k-points) to 66 s (bands at 189 k-points) on 16 vCPUs (Intel Xeon), summing to 2.8 min.", "BoltzTraP2, band interpolation and Boltzmann transport, 2 runs (8 atoms, 14 bands): 5 s (84 irreducible k-points) and 5 s (189 irreducible k-points) on 4 vCPUs (AMD EPYC).", "Together these used 45 vCPU-minutes."]}}